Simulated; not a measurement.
{"formula": "Mg2Al3MoS8", "space_group": "R-3m", "property": "magnetocrystalline anisotropy and orbital moments", "method": {"name": "r²SCAN with spin–orbit coupling, in the projected form, by second variation", "program": "dft", "known_error": "On insulators with first-row d³ or high-spin d⁵ ions in our tests, it missed the measured anisotropy by up to 0.35 meV per magnetic atom. On eight of those in the DFT code, second variation missed by up to 0.13 meV, which was half of that crystal's measured value, and gave the wrong sign for one with a tiny anisotropy. r²SCAN has no unique form for spins that can tilt. On 60 random magnets with small cells, in the DFT code but with older PAW data and coarser k-meshes, the spin–orbit part in its multicollinear form, which we trust less, differed from the projected form's by a median of 21%, and had the other sign for 6. In the projected form, second variation came within 10% of self-consistent runs for 56 of the 58 of those that had both."}, "notes": ["With 4d and 5d ions we have set three insulators against measurements, whose sizes are uncertain by a factor of two or three. For SrRu₂O₆ and NaOsO₃ r²SCAN gave the measured easy axis, but a smaller size, by up to about five times, or fifteen with canting left out. For (NH₄)₂ReF₆, with rubidium standing in for its ammonium, it gave about twice the size that a powder's susceptibility suggests, and the other sign.", "The anisotropy is for 0 K, and includes the dipolar energy. We haven't tested the orbital moments against measurements.", "The remaining notes are on the crystal's structure and ground state.", "r²SCAN can choose the wrong magnetic order, or give one to a crystal that really has none."], "caution": "Some of these results are doubtful; see the notes after them.", "structure": {"cell": {"a": 7.205, "c": 18.006}, "sites": [["Mg", "6c", 0, 0, 0.3735], ["Al", "9d", 0.5, 0, 0.5], ["Mo", "3a", 0, 0, 0], ["S", "6c", 0, 0, 0.2381], ["S", "18h", 0.1527, 0.8473, 0.0901]], "relaxed_in": "r²SCAN", "starting_structure": "a calculated one from the Alexandria database"}, "values": {"anisotropy_constant_MJ_per_m3": -0.15, "anisotropy_energy_meV_per_magnetic_atom": -0.25, "easy_plane_at_right_angles_to": "c", "direction_is_clear_of_the_known_error": false, "orbital_moments_μB": {"spins along c": {"Mo": -0.035}, "spins along a": {"Mo": -0.036}}}, "ground_state": {"method": "r²SCAN", "program": "dft", "energy_above_hull_meV_per_atom": 61, "magnetic_order": "antiferromagnetic"}, "notes_on_the_results": {"notes": ["In the calculated order, spins are parallel out to 7.21 Å, and opposed in all of the Mo–Mo pairs at 7.30 Å and in all at 10.26 Å. The real crystal's pattern can be another.", "Spin–orbit coupling is added to the collinear state by second variation. In r²SCAN the spin moments within atomic spheres are Mo ±1.99 μB. Without spin–orbit coupling, and on a rough k-mesh, the gap is about 1.9 eV.", "The spins come out lying in the plane at right angles to c. Along c they cost 0.251 meV per magnetic atom more, so K = −0.149 MJ/m³. In our tests on insulators semilocal functionals have missed by as much as this K, so which direction is easiest is in some doubt.", "In meV per magnetic atom, the energy along a less that along c is made of −0.244 from spin–orbit coupling in second variation and −0.007 from the dipolar fields between the atoms (without a sample's shape). Half the change in each element's spin–orbit energy is Mg +0.001, Al +0.002, Mo −0.244, S −0.003. That splits what two elements cause together equally between them, and would add up to the first part if second order were exact.", "Orbital moments are means over a site's atoms, projected on orthogonalised (Löwdin) atomic orbitals, in second variation, and positive where parallel to the atom's spin.", "The dipolar part is summed over the spin density of the run without spin–orbit coupling. It leaves out each atom's field on itself, taking an atom to be all the points that lie nearest to it. With touching spheres as the atoms, it would be −0.011 meV per magnetic atom, in place of −0.007.", "In its projected form, r²SCAN sees the spin density only along the direction that is being tested, so a tilt of the spins away from that direction has no exchange field.", "The finest k-mesh has 200 points, with a smearing of 0.05 eV. The directions are compared by their free energies at that smearing. The PAW data and the cutoff, of 495 eV, are the defaults of the DFT code.", "The remaining notes are on the crystal's structure and ground state.", "Without a U, the gap in r²SCAN of a compound with moments on an open d shell can be several times too narrow."]}, "run_times": {"this_property": ["r²SCAN single point (28 atoms, 25 k-points, spin-polarised): 13 s on 8 vCPUs (Intel Xeon).", "NumPy and SciPy, dipolar sum over the spin density: 21 s on 8 vCPUs (Intel Xeon).", "r²SCAN single point with force-theorem magnetic anisotropy, continued from the converged state, 2 runs (28 atoms, 25 k-points, spin-polarised): 45 s and 2.0 min (200-point k-mesh for the non-self-consistent bands) on 8 vCPUs (Intel Xeon).", "Together these used 27 vCPU-minutes."]}}